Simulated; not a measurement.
{"formula": "Ag2Bi2Al2S3Cl8", "space_group": "P-62c", "property": "dielectric response", "method": {"name": "r²SCAN perturbation theory for the field, and r²SCAN+rVV10 finite displacements for the vibrations, at 0 K", "program": "dft", "known_error": "In our tests of r²SCAN on salts of Pb or Bi, without spin–orbit coupling, the static permittivity was typically 17% from the measured one and up to 68% (12 crystals), and no electronic permittivity under 10 was compared with a measurement."}, "notes": ["The indices and the reflectance, at normal incidence, hold well below the gap and above the vibrations, and the polarisability is by Clausius and Mossotti's relation. A single permittivity is a mean over directions, and the single index and the reflectance follow from the mean electronic permittivity. The principal indices are listed lowest first, and the birefringence is their spread.", "Tensors have x along a and y in the plane of a and b, and a Born tensor is that of the atom at its site's listed position, with a row for each direction of the field. An element's sites are numbered in the structure's order.", "The listed frequencies are harmonic, at Γ and transverse, with each degenerate set given once. Stability away from Γ wasn't calculated.", "The static permittivity is for a cell that keeps its shape, so it leaves out any part from a piezoelectric strain.", "The remaining notes are on the crystal's structure and ground state.", "r²SCAN+rVV10 puts Cu's and Ag's filled d levels too high, so such a compound's gap is typically 1 to 2 eV too narrow, and can close.", "With spin–orbit coupling a gap in r²SCAN+rVV10 is usually too narrow, so it needn't be nearer the real one than the gap without."], "caution": "Some of these results are doubtful; see the notes after them.", "values": {"static_permittivity": 8.84, "electronic_permittivity": 4.15, "ionic_permittivity": 4.69, "refractive_index": 2.04, "principal_refractive_indices": [1.885, 2.108, 2.108], "birefringence": 0.224, "reflectance_below_the_gap": 0.117, "electronic_polarisability_Å3_per_formula_unit": 55.4, "static_permittivity_tensor": [[9.89, 0, 0], [0, 9.89, 0], [0, 0, 6.72]], "electronic_permittivity_tensor": [[4.45, 0, 0], [0, 4.45, 0], [0, 0, 3.55]], "born_charges_e": [{"site": "Ag1", "mean": 0.96, "tensor": [[1.22, -0.03, 0], [0.03, 1.22, 0], [0, 0, 0.46]]}, {"site": "Ag2", "mean": 1.0, "tensor": [[1.22, 0.04, 0], [-0.04, 1.22, 0], [0, 0, 0.54]]}, {"site": "Bi", "mean": 3.08, "tensor": [[3.13, -0.1, 0], [0.1, 3.13, 0], [0, 0, 3.0]]}, {"site": "Al", "mean": 2.79, "tensor": [[2.35, -0.37, 0], [0.37, 2.35, 0], [0, 0, 3.66]]}, {"site": "S", "mean": -1.37, "tensor": [[-1.2, -0.54, 0], [-0.49, -1.84, 0], [0, 0, -1.07]]}, {"site": "Cl1", "mean": -1.17, "tensor": [[-0.52, 0.03, 0], [-0.03, -0.52, 0], [0, 0, -2.47]]}, {"site": "Cl2", "mean": -1.21, "tensor": [[-1.5, -0.17, 0.45], [-0.34, -1.1, 0.08], [0.59, 0.09, -1.03]]}], "infrared_active_frequencies_cm-1": [14, 38, 42, 47, 53, 58, 64, 65, 71, 81, 97, 114, 114, 123, 131, 171, 178, 180, 253, 253, 281, 322, 322, 346, 459, 459, 524], "permittivity_that_each_adds": [0.01, 1.78, 0.0, 0.0, 0.65, 0.12, 0.1, 0.01, 0.04, 0.56, 0.13, 0.01, 0.0, 0.01, 0.1, 0.08, 0.26, 0.04, 0.06, 0.19, 0.1, 0.0, 0.06, 0.0, 0.01, 0.2, 0.18], "other_optical_frequencies_cm-1": [33, 33, 37, 43, 43, 48, 53, 57, 71, 72, 86, 91, 94, 95, 99, 124, 124, 127, 131, 175, 176, 176, 179, 181, 236, 236, 244, 244, 290, 346, 347, 347, 350, 351, 458, 458, 526, 526, 564], "highest_polar_longitudinal_frequency_cm-1": 564}, "structure": {"cell": {"a": 6.892, "c": 22.016}, "sites": [["Ag", "2b", 0, 0, 0.25], ["Ag", "2c", "1/3", "2/3", 0.25], ["Bi", "4f", "1/3", "2/3", 0.6709], ["Al", "4f", "1/3", "2/3", 0.0802], ["S", "6h", 0.3794, 0.0475, 0.25], ["Cl", "4f", "1/3", "2/3", 0.5157], ["Cl", "12i", 0.099, 0.7592, 0.1165]], "relaxed_in": "r²SCAN+rVV10", "starting_structure": "a calculated one from the Materials Project"}, "ground_state": {"method": "r²SCAN+rVV10", "program": "dft", "energy_above_hull_meV_per_atom": 6, "magnetic_order": "none"}, "notes_on_the_results": {"notes": ["Of the 4.69 that the ions add to the mean permittivity, 1.78 comes from the vibration at 38 cm⁻¹ (kinetic energy 79% Cl), 0.65 from that at 53 cm⁻¹ (76% Cl) and 0.56 from that at 81 cm⁻¹ (58% Cl and 28% Bi). The polar vibrations' mean frequency, weighted by what each adds and taken over inverse squares, is 53 cm⁻¹.", "The lowest optical vibration's kinetic energy is 47% Bi, 26% Ag, 13% Cl and 11% S, and the highest one's 67% Al and 33% Cl.", "The lowest frequency is too near zero to tell whether the crystal would distort, since for such a vibration a real one under 20 cm⁻¹ can't be told from an imaginary one.", "The remaining notes are on the crystal's structure and ground state.", "The ground state's band edges weren't searched for again with spin–orbit coupling, so its gap with that may be too wide."]}, "run_times": {"this_property": ["r²SCAN+rVV10 finite-difference Γ-point phonons with their ground state (34 atoms, 32 k-points): 8.7 min on 16 vCPUs (Intel Xeon).", "r²SCAN DFPT permittivity and Born charges with their ground state (34 atoms, 32 k-points, further k-points of its own for the field's response): 87 s on 16 vCPUs (AMD EPYC).", "Together these used 2.7 vCPU-hours."]}}